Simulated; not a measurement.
{"material": "amorphous SiO₂/largely crystalline HfO₂ with an oxide layer of 50% Ca and 50% La, at 3.6×10¹⁴ cations/cm²", "family": "thinner and thicker dipole layers between amorphous silica and largely crystalline hafnia", "design": {"dopant": "Ca", "codopant": "La", "share": 50, "cations": 4}, "added_cations_1e14_per_cm2": {"Ca": 1.81, "La": 1.81}, "method": "Learned potentials made this structure. NEP89 quenched the two films, and PET-MAD relaxed them, and then, with every mass set to 25 u, melted the middle of the stack at 5000 K, held it at 3200 K for 4.5 ps, cooled it to 1400 K in 9 ps and then to 100 K, and relaxed it. r²SCAN at 500 eV (PAW, Γ point, dipole correction) then relaxed it for up to 12 steps, towards 0.12 eV/Å. Atoms tagged 0 stayed where the potentials put them, and those tagged 2 moved as one body. The undoped stacks' and crystalline oxides' values were calculated beforehand in the DFT code, with the same PAW files. A threshold shift is the vacuum step of a blank, which is the same stack with a layer of HfO₂, less this stack's. The blank's layer has as many cations as this one. What HSE06 adds to the blank is taken from a blank with eight. No cell was tested for whether bonds still join the silica to the hafnia.", "check_against_measurements": "At this dose the method failed its check. With La, Al and Y, mean shifts from the blank were 0.165 V off, where predicting no shift gives 0.166, though the three came out in the measured order. From the stack with no layer, which wasn't the check's zero, they were 0.05 V off. The measured values were interpolated or scaled from other doses, and the other elements and quantities are unchecked at this one. No measured shift was compared for Ca. Measured with La alone, in other stacks: −55 mV for each 10¹⁴/cm² (Suarez-Segovia et al., IEEE Electron Device Letters), and −0.35 V from a cap of unknown dose (Sato et al., VLSI Symposium 2008).", "limits": "There is no silicon channel, gate metal or fixed charge, and the layer was put at the interface by hand. The potentials have no explicit long-range electrostatics. PET-MAD's energies favour large dipoles more than r²SCAN's do, so it probably exaggerates differences between layers. The slab's free faces can set its gap. The melt's height is fixed by an assumed volume for each oxide, which the added thickness mostly repeats.", "note": "This is one small glass. Its step scatters from glass to glass by 0.6 to 1.2 V, depending on the layer, so only the mean of many is a prediction. A state's shares are as the DFT code divides it among the atoms, and another division would give other shares.", "zero_of_the_shifts": "The blank only adds HfO₂ to HfO₂, which should shift nothing, yet its vacuum step lies 0.21 ± 0.05 V from that of the stack with no layer, for an unknown cause. So the zero of these shifts is unsure by about that much, and those from the blank were mostly more negative than the measured ones.", "threshold_shift_of_all_cells_V": {"mean": -0.35, "standard_error": 0.078, "cells": 127, "mean_from_the_stack_with_no_layer": -0.136}, "r2SCAN": {"vacuum_step_hafnia_less_silica_eV": -1.24, "slab_gap_eV": 3.883, "highest_filled_state_shares": {"O": 0.93, "Si": 0.05, "Hf": 0.0, "La": 0.0, "Ca": 0.02}, "lowest_empty_state_shares": {"O": 0.45, "Si": 0.02, "Hf": 0.44, "La": 0.08, "Ca": 0.02}, "threshold_shift_V": -0.42, "largest_force_left_eV_per_angstrom": 0.09, "dopants": {"Ca": {"effective_coordination_number": 3.88, "oxygen_bond_angstrom": 2.244, "share_of_its_oxygens_on_Si": 0.43, "share_of_its_oxygens_on_Hf": 0.71}, "La": {"effective_coordination_number": 4.84, "oxygen_bond_angstrom": 2.386, "share_of_its_oxygens_on_Si": 0.27, "share_of_its_oxygens_on_Hf": 0.82}}, "Si_O_Si_bridges": 38, "oxygens_on_one_Si": 20, "O_O_bonds": 0}, "structure_from_the_learned_potentials": {"cell_angstrom": [10.5, 10.5, 28.0], "elements": "O Si O O O O Si O O O Si O O O Si O O Si O Si O Si O O O Si O Si Si O Si Si O O O O Si O O O O O Si O O O O O Si Si Si Si O O O O O O O O Si O O Si Si Si O O Si O Si O O Hf O Hf Hf Hf Hf O Hf O Hf Hf O O Hf O Hf O Hf O Hf O O Hf O O O Hf O Hf O O O O O O O O O O Hf O O O O O O O O O O O Hf Hf Hf O Hf O O Hf O O O O Hf O Hf O Hf O O O La La Ca O Ca O O O O", "tags": "010100001001101001000101011101000010001111011110110101011011111010010011112211221221121212112222111112212221122121222111122212211112121112222121111111111", "positions_angstrom": [[2.121, 7.28, 5.306], [7.037, 8.359, 9.83], [10.264, 1.556, 8.041], [2.832, 4.324, 16.723], [2.691, 8.242, 7.796], [8.355, 8.876, 6.861], [4.831, 10.38, 6.19], [0.05, 10.174, 6.081], [5.466, 1.112, 11.898], [6.27, 8.581, 8.429], [0.687, 0.964, 6.818], [2.873, 0.598, 12.646], [1.323, 2.605, 10.09], [10.127, 7.461, 5.678], [8.956, 9.601, 12.734], [0.096, 8.623, 8.093], [5.405, 4.219, 6.456], [5.923, 5.576, 10.185], [1.073, 3.748, 7.646], [0.381, 2.865, 8.801], [3.674, 9.359, 5.612], [8.232, 3.453, 10.366], [3.021, 3.514, 5.783], [8.926, 2.354, 14.258], [0.8, 4.905, 5.323], [4.345, 0.353, 17.936], [2.244, 6.842, 16.124], [2.491, 5.329, 15.496], [0.868, 6.426, 5.89], [7.277, 4.675, 10.024], [1.425, 3.586, 6.071], [3.498, 0.993, 8.413], [4.831, 1.484, 5.716], [4.603, 10.494, 7.783], [6.85, 9.812, 10.53], [6.742, 6.724, 6.699], [9.913, 8.779, 6.631], [4.023, 2.496, 8.015], [3.527, 0.765, 10.024], [2.454, 9.402, 14.424], [8.603, 7.941, 9.654], [9.224, 4.821, 14.08], [6.857, 8.356, 6.943], [4.917, 5.097, 11.272], [9.962, 9.569, 14.048], [9.523, 3.552, 9.4], [1.354, 6.951, 13.275], [1.055, 6.288, 7.509], [2.679, 0.48, 14.295], [8.288, 3.637, 13.438], [1.317, 7.613, 8.399], [9.911, 7.762, 10.619], [0.813, 2.128, 5.668], [9.887, 9.151, 11.485], [2.126, 0.716, 7.56], [3.354, 2.836, 11.667], [0.827, 3.053, 12.792], [6.137, 9.443, 5.947], [7.454, 1.997, 10.33], [0.946, 7.469, 9.99], [3.838, 1.292, 11.537], [8.786, 3.648, 11.888], [6.299, 7.146, 10.582], [5.452, 5.758, 7.07], [6.973, 0.741, 11.241], [3.242, 7.932, 6.278], [4.287, 6.706, 6.463], [3.961, 1.178, 14.943], [4.372, 2.923, 6.472], [5.309, 5.519, 8.676], [1.811, 3.298, 11.491], [9.643, 6.496, 11.57], [7.736, 9.779, 19.03], [0.93, 8.178, 14.79], [2.672, 3.277, 20.672], [4.423, 4.692, 21.158], [0.246, 5.419, 12.758], [9.999, 3.174, 18.546], [4.422, 9.939, 21.172], [6.177, 5.804, 20.878], [6.116, 8.406, 18.449], [9.671, 3.274, 20.676], [0.922, 4.689, 21.158], [2.31, 8.136, 18.071], [4.332, 7.534, 18.016], [2.672, 0.552, 20.876], [9.598, 8.276, 18.637], [4.421, 8.565, 22.644], [0.229, 2.935, 14.824], [7.918, 3.316, 22.631], [0.783, 0.312, 17.308], [2.907, 10.325, 17.416], [9.673, 2.023, 22.26], [2.672, 8.526, 20.688], [4.419, 3.32, 22.629], [0.924, 9.937, 21.172], [4.446, 4.495, 19.057], [1.371, 2.034, 18.175], [1.127, 8.932, 16.642], [8.194, 8.685, 15.221], [4.578, 9.833, 19.185], [7.924, 4.689, 21.162], [0.922, 6.124, 22.689], [6.88, 2.226, 17.081], [4.423, 0.88, 22.688], [6.17, 3.279, 20.674], [6.17, 8.527, 20.688], [1.212, 4.735, 14.692], [5.71, 10.251, 17.208], [0.923, 0.879, 22.69], [0.925, 3.318, 22.629], [0.998, 4.414, 19.055], [2.673, 7.27, 22.268], [6.252, 4.86, 16.931], [7.928, 6.123, 22.692], [9.672, 0.546, 20.881], [6.175, 0.552, 20.878], [9.258, 9.497, 16.975], [0.677, 7.111, 18.54], [9.613, 7.255, 15.471], [8.119, 0.504, 12.396], [9.674, 5.802, 20.874], [9.671, 8.523, 20.687], [4.422, 6.125, 22.688], [6.144, 3.558, 18.395], [7.921, 9.937, 21.174], [6.173, 2.027, 22.259], [9.509, 1.344, 17.858], [2.762, 3.467, 18.503], [8.101, 4.149, 18.85], [7.557, 0.107, 15.385], [2.673, 2.028, 22.258], [4.381, 1.971, 18.217], [2.671, 5.804, 20.873], [10.006, 3.728, 16.609], [0.79, 9.729, 19.012], [7.766, 0.453, 17.344], [7.923, 0.878, 22.694], [9.674, 7.27, 22.268], [0.923, 8.565, 22.644], [6.174, 7.272, 22.269], [6.749, 7.81, 16.32], [7.918, 8.564, 22.645], [7.803, 8.575, 13.265], [8.412, 5.544, 16.61], [6.08, 1.809, 14.75], [4.95, 6.448, 16.12], [7.93, 7.19, 18.514], [3.482, 6.117, 12.383], [1.324, 1.221, 15.148], [6.74, 3.722, 13.731], [1.729, 4.916, 11.437], [3.754, 5.485, 14.507]]}, "structure_after_r2SCAN": {"cell_angstrom": [10.5, 10.5, 28.0], "elements": "O Si O O O O Si O O O Si O O O Si O O Si O Si O Si O O O Si O Si Si O Si Si O O O O Si O O O O O Si O O O O O Si Si Si Si O O O O O O O O Si O O Si Si Si O O Si O Si O O Hf O Hf Hf Hf Hf O Hf O Hf Hf O O Hf O Hf O Hf O Hf O O Hf O O O Hf O Hf O O O O O O O O O O Hf O O O O O O O O O O O Hf Hf Hf O Hf O O Hf O O O O Hf O Hf O Hf O O O La La Ca O Ca O O O O", "tags": "010100001001101001000101011101000010001111011110110101011011111010010011112211221221121212112222111112212221122121222111122212211112121112222121111111111", "positions_angstrom": [[2.121, 7.28, 5.306], [7.074, 8.282, 9.812], [10.264, 1.556, 8.041], [3.231, 4.197, 16.683], [2.691, 8.242, 7.796], [8.355, 8.876, 6.861], [4.831, 10.38, 6.19], [0.05, 10.174, 6.081], [5.579, 1.032, 11.86], [6.27, 8.581, 8.429], [0.687, 0.964, 6.818], [3.042, 0.516, 12.635], [1.39, 2.591, 10.038], [10.127, 7.461, 5.678], [9.107, 9.509, 12.768], [0.096, 8.623, 8.093], [5.405, 4.219, 6.456], [5.949, 5.504, 10.175], [1.073, 3.748, 7.646], [0.381, 2.865, 8.801], [3.674, 9.359, 5.612], [8.292, 3.41, 10.407], [3.021, 3.514, 5.783], [9.198, 2.223, 14.232], [0.8, 4.905, 5.323], [4.767, 0.184, 17.942], [2.53, 6.686, 16.106], [2.796, 5.191, 15.461], [0.868, 6.426, 5.89], [7.292, 4.586, 10.025], [1.425, 3.586, 6.071], [3.498, 0.993, 8.413], [4.831, 1.484, 5.716], [4.603, 10.494, 7.783], [6.97, 9.724, 10.544], [6.742, 6.724, 6.699], [9.913, 8.779, 6.631], [4.023, 2.496, 8.015], [3.578, 0.71, 10.012], [2.757, 9.251, 14.376], [8.629, 7.805, 9.652], [9.462, 4.692, 14.127], [6.857, 8.356, 6.943], [4.96, 4.998, 11.259], [10.212, 9.421, 14.009], [9.558, 3.563, 9.422], [1.547, 6.855, 13.282], [1.055, 6.288, 7.509], [2.96, 0.334, 14.278], [8.506, 3.521, 13.489], [1.317, 7.613, 8.399], [9.944, 7.684, 10.624], [0.813, 2.128, 5.668], [9.923, 9.108, 11.43], [2.126, 0.716, 7.56], [3.466, 2.765, 11.611], [0.973, 2.958, 12.733], [6.137, 9.443, 5.947], [7.601, 1.913, 10.378], [0.969, 7.433, 9.978], [3.958, 1.23, 11.51], [8.883, 3.62, 11.911], [6.318, 7.079, 10.569], [5.452, 5.758, 7.07], [7.091, 0.649, 11.258], [3.242, 7.932, 6.278], [4.287, 6.706, 6.463], [4.277, 0.977, 14.906], [4.372, 2.923, 6.472], [5.309, 5.519, 8.676], [1.935, 3.249, 11.432], [9.757, 6.441, 11.627], [8.153, 9.591, 19.028], [1.223, 8.067, 14.823], [3.118, 3.077, 20.672], [4.868, 4.491, 21.158], [0.416, 5.356, 12.766], [10.435, 2.999, 18.548], [4.867, 9.738, 21.171], [6.622, 5.603, 20.878], [6.525, 8.213, 18.43], [10.116, 3.073, 20.676], [1.367, 4.488, 21.158], [2.714, 7.994, 18.08], [4.723, 7.366, 18.005], [3.117, 0.351, 20.875], [10.019, 8.113, 18.634], [4.866, 8.364, 22.643], [0.52, 2.78, 14.776], [8.364, 3.116, 22.631], [1.194, 0.17, 17.336], [3.323, 10.166, 17.438], [10.118, 1.822, 22.26], [3.117, 8.325, 20.688], [4.864, 3.119, 22.629], [1.369, 9.737, 21.171], [4.872, 4.316, 19.06], [1.805, 1.895, 18.155], [1.525, 8.804, 16.657], [8.512, 8.505, 15.259], [5.022, 9.659, 19.182], [8.37, 4.489, 21.161], [1.367, 5.923, 22.689], [7.31, 2.06, 17.09], [4.868, 0.68, 22.688], [6.615, 3.079, 20.674], [6.615, 8.326, 20.688], [1.522, 4.572, 14.662], [6.124, 10.104, 17.193], [1.368, 0.679, 22.69], [1.37, 3.117, 22.629], [1.437, 4.248, 19.05], [3.118, 7.07, 22.267], [6.647, 4.7, 16.981], [8.373, 5.923, 22.692], [10.117, 0.346, 20.88], [6.62, 0.351, 20.878], [9.649, 9.326, 16.959], [1.101, 6.958, 18.56], [9.952, 7.101, 15.499], [8.175, 0.385, 12.474], [10.119, 5.601, 20.874], [10.116, 8.322, 20.686], [4.868, 5.924, 22.687], [6.573, 3.368, 18.412], [8.366, 9.736, 21.173], [6.618, 1.827, 22.258], [9.931, 1.15, 17.944], [3.189, 3.329, 18.477], [8.532, 3.962, 18.866], [7.965, -0.062, 15.418], [3.118, 1.827, 22.257], [4.807, 1.8, 18.218], [3.116, 5.603, 20.873], [10.377, 3.524, 16.607], [1.224, 9.563, 19.018], [8.189, 0.294, 17.365], [8.368, 0.678, 22.693], [10.119, 7.069, 22.267], [1.368, 8.364, 22.643], [6.62, 7.072, 22.269], [7.088, 7.625, 16.365], [8.363, 8.363, 22.645], [8.01, 8.438, 13.323], [8.797, 5.357, 16.652], [6.424, 1.54, 14.746], [5.286, 6.208, 16.132], [8.367, 7.013, 18.518], [3.641, 6.145, 12.388], [1.638, 1.079, 15.124], [6.972, 3.558, 13.854], [1.864, 4.87, 11.425], [4.034, 5.411, 14.456]]}, "run_times": ["melt and quench of 2 cells with the learned potential PET-MAD, 64 runs (153 atoms): 2,078 to 5,791 s each on 4 vCPUs (AMD EPYC, Intel Xeon).", "r²SCAN relaxation, 127 runs (153 atoms): 92 to 796 s each on 16 vCPUs (AMD EPYC, Intel Xeon).", "HSE06 single point, 4 runs (153 atoms): 467 to 1,190 s each on 16 vCPUs (AMD EPYC, Intel Xeon)."]}